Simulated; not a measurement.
{"formula": "Na2TlYF8", "space_group": "Pmmm", "property": "Bader charges", "method": {"name": "r²SCAN, with Bader's analysis of the density", "program": "our DFT code", "known_error": "In our tests on over 100 crystals, our DFT code's and VASP's mean charges of an element differed by 0.01 e in the median, and by about 0.3 e at most, in perchlorates, where our DFT code's match a calculation with all the electrons."}, "notes": ["Sites are numbered by element in the order of the structure's list, and are given only where an element's atoms differ by 0.05 e or more.", "A Bader charge is not an oxidation state: in a salt it's usually smaller, and in an alloy it also counts how the atoms share the space.", "Our own script averages the atoms' charges, and gives any maximum of the density on a bond between two like atoms of a non-metal or metalloid to those atoms.", "The values leave out spin–orbit coupling.", "The remaining notes are on the crystal's structure and ground state.", "The gap of a halide in r²SCAN is typically 25 to 35% too narrow, by our tests."], "values": {"mean_charges_e": {"Na": 0.91, "Tl": 1.97, "Y": 2.41, "F": -0.78}, "charges_of_unlike_sites_e": {"F1": -0.72, "F2": -0.83, "F3": -0.78}, "mean_basin_volumes_Å3": {"Na": 7.9, "Tl": 14.3, "Y": 11.9, "F": 14.1}}, "structure": {"cell": {"a": 3.77, "b": 5.456, "c": 7.575}, "sites": [["Na", "2q", 0, 0, 0.2479], ["Tl", "1f", 0.5, 0.5, 0], ["Y", "1h", 0.5, 0.5, 0.5], ["F", "2m", 0, 0.2648, 0], ["F", "2n", 0, 0.2666, 0.5], ["F", "4v", 0.5, 0.2669, 0.2497]], "relaxed_in": "r²SCAN", "starting_structure": "a calculated one from the Alexandria database"}, "ground_state": {"method": "r²SCAN", "program": "our DFT code", "energy_above_hull_meV_per_atom": 10, "magnetic_order": "none"}, "run_times": {"this_property": ["Our DFT code, r²SCAN single point with Bader charges (12 atoms, 240 k-points): 16 s on 4 vCPUs (Intel Xeon)."]}}